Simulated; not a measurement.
{"material": "amorphous SiO₂/largely crystalline HfO₂ with an oxide layer of 75% Ce and 25% Ga", "family": "dipole layers between amorphous silica and largely crystalline hafnia", "design": {"dopant": "Ce", "codopant": "Ga", "share": 25}, "added_cations_1e14_per_cm2": {"Ce": 5.44, "Ga": 1.81}, "method": "Learned potentials made this structure. NEP89 quenched the two films, and PET-MAD relaxed them, and then, with every mass set to 25 u, melted the middle of the stack at 5000 K, held it at 3200 K for 4.5 ps, cooled it to 1400 K in 9 ps and then to 100 K, and relaxed it. r²SCAN at 500 eV (PAW, Γ point, dipole correction) then relaxed it for up to 12 steps, towards 0.12 eV/Å. Atoms tagged 0 stayed where the potentials put them, and those tagged 2 moved as one body. The undoped stacks' and crystalline oxides' values were calculated beforehand in the DFT code, with the same PAW files. A threshold shift is the vacuum step of a blank, which is the same stack with a layer of HfO₂, less this stack's.", "check_against_measurements": "This method missed its check: for six elements, differences between mean shifts were 0.32 V off, where 0.25 was allowed and predicting no change gives 0.44. That supports a large change's direction, and not its size. The other quantities are unchecked. No measured shift was compared for Ce. No measured shift was compared for Ga.", "limits": "There is no silicon channel, gate metal or fixed charge, and the layer was put at the interface by hand. The potentials have no explicit long-range electrostatics. PET-MAD's energies favour large dipoles more than r²SCAN's do, so it probably exaggerates differences between layers. The slab's free faces can set its gap. The melt's height is fixed by an assumed volume for each oxide, which the added thickness mostly repeats.", "note": "This is one small glass. Its step scatters from glass to glass by 0.6 to 1.2 V, depending on the layer, so only the mean of many is a prediction. A state's shares are as the DFT code divides it among the atoms, and another division would give other shares.", "zero_of_the_shifts": "The blank only adds HfO₂ to HfO₂, which should shift nothing, yet its vacuum step lies 0.26 ± 0.05 V from that of the stack with no layer, for an unknown cause. So the zero of these shifts is unsure by about that much, and those from the blank were mostly more negative than the measured ones.", "threshold_shift_of_all_cells_V": {"mean": -0.463, "standard_error": 0.065, "cells": 123, "mean_from_the_stack_with_no_layer": -0.201}, "r2SCAN": {"vacuum_step_hafnia_less_silica_eV": -1.221, "slab_gap_eV": 0.74, "highest_filled_state_shares": {"O": 0.95, "Si": 0.0, "Hf": 0.04, "Ce": 0.01, "Ga": 0.0}, "lowest_empty_state_shares": {"O": 0.04, "Si": 0.0, "Hf": 0.0, "Ce": 0.96, "Ga": 0.0}, "threshold_shift_V": -0.118, "largest_force_left_eV_per_angstrom": 0.042, "dopants": {"Ce": {"effective_coordination_number": 4.84, "oxygen_bond_angstrom": 2.21, "share_of_its_oxygens_on_Si": 0.62, "share_of_its_oxygens_on_Hf": 0.35}, "Ga": {"effective_coordination_number": 4.29, "oxygen_bond_angstrom": 1.891, "share_of_its_oxygens_on_Si": 0.56, "share_of_its_oxygens_on_Hf": 0.44}}, "Si_O_Si_bridges": 37, "oxygens_on_one_Si": 22, "O_O_bonds": 0}, "structure_from_the_learned_potentials": {"cell_angstrom": [10.5, 10.5, 30.0], "elements": "O Si O O O O Si O O O Si O O O Si O O Si O Si O Si O O O Si O Si Si O Si Si O O O O Si O O O O O Si O O O O O Si Si Si Si O O O O O O O O Si O O Si Si Si O O Si O Si O Hf O O O Hf Hf Hf O O O Hf Hf O O O Hf Hf O O Hf O O O O Hf O O Hf Hf Hf O O O O O O Hf O Hf O O O O O Hf O Hf Hf O Hf O Hf O O O O O O Hf O Hf O O O O O Hf Hf O O O O Ce Ce O Ga O Ce Ce O Ce O Ga O O O O O O Ce O O O O O", "tags": "10101111011001011011101010001011110111000010000100101010010000010110110022222221112212211212111112211222112221112121212121212121221122121211121111111111111111111111111", "positions_angstrom": [[9.588, 0.118, 12.336], [9.276, 6.598, 9.084], [7.165, 6.3, 15.257], [2.996, 5.014, 5.366], [5.017, 9.383, 16.882], [8.882, 6.43, 10.647], [9.572, 3.996, 16.293], [4.208, 4.036, 12.33], [1.563, 6.036, 7.098], [8.167, 2.091, 11.317], [1.868, 6.715, 16.089], [9.256, 2.443, 7.651], [2.486, 1.594, 9.091], [6.749, 4.542, 12.379], [8.118, 1.306, 7.54], [7.412, 10.124, 10.957], [0.584, 7.216, 15.24], [5.619, 5.34, 8.638], [7.286, 0.133, 13.528], [3.327, 9.384, 10.748], [8.29, 8.273, 12.651], [3.418, 9.474, 7.621], [5.039, 5.804, 16.884], [8.483, 7.932, 8.565], [2.83, 7.85, 13.195], [4.455, 5.193, 6.069], [5.246, 6.572, 5.707], [1.819, 4.564, 6.434], [4.454, 7.987, 12.942], [4.248, 5.209, 7.727], [1.771, 7.373, 12.032], [1.324, 2.43, 9.896], [0.223, 7.826, 12.149], [2.731, 0.164, 11.532], [0.328, 7.123, 9.03], [2.006, 2.978, 11.256], [9.282, 7.088, 12.084], [10.256, 4.169, 14.807], [0.644, 3.569, 8.938], [4.739, 2.2, 7.784], [10.146, 8.079, 6.656], [4.772, 8.794, 7.045], [9.706, 1.586, 11.661], [6.522, 4.073, 8.118], [7.016, 1.912, 6.506], [3.622, 9.763, 9.223], [6.17, 6.789, 8.165], [5.041, 6.531, 12.559], [5.922, 2.996, 7.027], [5.887, 7.631, 6.792], [7.067, 1.151, 10.519], [8.675, 8.676, 7.14], [2.358, 8.078, 10.695], [8.685, 10.321, 7.188], [4.648, 8.963, 11.644], [0.257, 4.085, 6.331], [2.465, 3.141, 6.955], [6.421, 7.612, 18.253], [2.119, 8.528, 7.474], [7.323, 1.287, 8.955], [10.026, 3.853, 7.784], [3.101, 0.407, 6.888], [5.366, 3.873, 5.767], [5.311, 5.103, 11.849], [0.922, 7.451, 7.536], [8.12, 9.884, 12.409], [5.599, 1.646, 10.9], [9.201, 5.213, 8.185], [3.667, 1.777, 15.217], [5.375, 5.288, 10.22], [3.167, 1.871, 7.636], [7.318, 8.254, 6.302], [9.606, 2.402, 23.104], [8.251, 9.406, 24.564], [3.0, 5.902, 24.574], [8.25, 5.901, 24.566], [9.618, 5.901, 23.097], [6.949, 4.149, 24.203], [9.618, 9.403, 23.095], [9.278, 5.901, 20.951], [3.601, 10.497, 18.706], [4.322, 2.885, 16.265], [1.704, 7.651, 24.204], [6.955, 7.652, 24.195], [9.339, 2.314, 20.987], [8.192, 0.666, 22.614], [5.801, 2.404, 24.632], [10.234, 2.384, 19.122], [5.395, 9.383, 18.971], [2.942, 4.144, 22.623], [9.062, 0.646, 18.897], [1.696, 0.654, 24.211], [6.334, 0.692, 18.91], [4.163, 9.439, 20.972], [3.598, 4.608, 18.627], [4.731, 1.006, 14.243], [10.492, 9.642, 19.239], [0.548, 2.402, 24.634], [5.471, 4.15, 22.819], [5.291, 5.967, 18.994], [2.818, 4.263, 20.441], [4.366, 5.902, 23.102], [0.222, 4.149, 22.821], [5.81, 5.907, 24.624], [2.734, 0.71, 15.954], [6.782, 2.404, 20.853], [2.954, 7.654, 22.62], [5.47, 0.656, 22.819], [4.354, 2.403, 23.111], [8.875, 3.965, 19.008], [2.833, 0.529, 20.48], [4.167, 5.86, 20.916], [5.811, 9.4, 24.625], [5.206, 8.539, 14.272], [5.481, 7.654, 22.808], [9.438, 7.824, 18.976], [6.949, 0.655, 24.203], [6.818, 9.264, 20.48], [4.365, 9.404, 23.103], [2.882, 9.602, 17.006], [2.992, 2.405, 24.592], [2.839, 7.649, 20.565], [8.193, 4.143, 22.615], [7.657, 4.146, 20.549], [0.559, 5.906, 24.628], [1.11, 0.969, 19.575], [3.0, 9.405, 24.576], [3.597, 2.39, 20.836], [0.222, 0.656, 22.82], [2.941, 0.666, 22.625], [5.738, 7.577, 16.145], [3.982, 7.702, 18.954], [1.697, 4.149, 24.21], [8.242, 2.404, 24.583], [1.618, 6.092, 20.487], [0.233, 7.653, 22.811], [1.085, 3.761, 19.657], [8.206, 7.654, 22.61], [7.75, 0.701, 20.523], [8.084, 7.671, 20.491], [1.022, 9.345, 17.588], [0.558, 9.399, 24.627], [1.496, 6.414, 17.648], [9.312, 9.451, 21.007], [6.573, 2.443, 17.492], [3.891, 1.857, 12.093], [6.779, 6.072, 20.448], [3.673, 4.561, 16.761], [10.417, 2.958, 17.177], [1.49, 4.15, 13.339], [8.92, 7.258, 15.346], [10.133, 2.801, 12.643], [8.273, 3.876, 13.568], [6.254, 4.134, 18.849], [6.191, 10.235, 14.915], [9.455, 5.522, 16.881], [8.08, 3.45, 15.847], [7.384, 8.81, 15.74], [2.456, 5.244, 15.531], [9.183, 5.937, 13.209], [0.096, 1.451, 10.324], [10.489, 5.748, 18.977], [6.594, 1.069, 16.151], [3.092, 7.792, 16.064], [1.566, 9.17, 20.459], [1.736, 5.759, 12.054], [2.716, 2.545, 14.114]]}, "structure_after_r2SCAN": {"cell_angstrom": [10.5, 10.5, 30.0], "elements": "O Si O O O O Si O O O Si O O O Si O O Si O Si O Si O O O Si O Si Si O Si Si O O O O Si O O O O O Si O O O O O Si Si Si Si O O O O O O O O Si O O Si Si Si O O Si O Si O Hf O O O Hf Hf Hf O O O Hf Hf O O O Hf Hf O O Hf O O O O Hf O O Hf Hf Hf O O O O O O Hf O Hf O O O O O Hf O Hf Hf O Hf O Hf O O O O O O Hf O Hf O O O O O Hf Hf O O O O Ce Ce O Ga O Ce Ce O Ce O Ga O O O O O O Ce O O O O O", "tags": "10101111011001011011101010001011110111000010000100101010010000010110110022222221112212211212111112211222112221112121212121212121221122121211121111111111111111111111111", "positions_angstrom": [[9.534, 0.047, 12.327], [9.276, 6.598, 9.084], [7.07, 6.062, 15.144], [2.996, 5.014, 5.366], [4.873, 9.113, 16.794], [8.845, 6.365, 10.62], [9.454, 3.78, 16.229], [4.118, 3.935, 12.299], [1.563, 6.036, 7.098], [8.117, 2.018, 11.338], [1.756, 6.415, 15.982], [9.256, 2.443, 7.651], [2.486, 1.594, 9.091], [6.662, 4.421, 12.327], [8.118, 1.306, 7.54], [7.394, 10.049, 10.916], [0.511, 6.891, 15.074], [5.619, 5.34, 8.638], [7.198, -0.044, 13.512], [3.288, 9.297, 10.717], [8.248, 8.176, 12.612], [3.418, 9.474, 7.621], [4.911, 5.484, 16.786], [8.483, 7.932, 8.565], [2.755, 7.74, 13.131], [4.455, 5.193, 6.069], [5.246, 6.572, 5.707], [1.819, 4.564, 6.434], [4.376, 7.872, 12.898], [4.248, 5.209, 7.727], [1.718, 7.268, 11.953], [1.286, 2.394, 9.882], [0.177, 7.731, 12.09], [2.66, 0.057, 11.511], [0.328, 7.123, 9.03], [1.939, 2.897, 11.273], [9.238, 6.997, 12.064], [10.156, 4.02, 14.766], [0.644, 3.569, 8.938], [4.739, 2.2, 7.784], [10.146, 8.079, 6.656], [4.772, 8.794, 7.045], [9.664, 1.509, 11.64], [6.522, 4.073, 8.118], [7.016, 1.912, 6.506], [3.622, 9.763, 9.223], [6.17, 6.789, 8.165], [4.967, 6.414, 12.55], [5.922, 2.996, 7.027], [5.887, 7.631, 6.792], [7.034, 1.08, 10.504], [8.675, 8.676, 7.14], [2.335, 7.982, 10.631], [8.685, 10.321, 7.188], [4.598, 8.864, 11.619], [0.257, 4.085, 6.331], [2.465, 3.141, 6.955], [6.247, 7.305, 18.133], [2.119, 8.528, 7.474], [7.323, 1.287, 8.955], [10.026, 3.853, 7.784], [3.101, 0.407, 6.888], [5.366, 3.873, 5.767], [5.225, 5.001, 11.82], [0.922, 7.451, 7.536], [8.071, 9.785, 12.381], [5.557, 1.54, 10.881], [9.201, 5.213, 8.185], [3.514, 1.518, 15.146], [5.316, 5.252, 10.207], [3.167, 1.871, 7.636], [7.318, 8.254, 6.302], [9.392, 2.075, 23.008], [8.037, 9.079, 24.468], [2.786, 5.575, 24.478], [8.036, 5.574, 24.47], [9.404, 5.574, 23.001], [6.735, 3.822, 24.107], [9.404, 9.076, 22.999], [9.088, 5.563, 20.843], [3.425, 10.195, 18.606], [4.168, 2.582, 16.23], [1.49, 7.324, 24.108], [6.741, 7.325, 24.099], [9.157, 1.988, 20.882], [7.978, 0.339, 22.518], [5.587, 2.077, 24.536], [10.057, 2.065, 19.034], [5.224, 9.089, 18.882], [2.728, 3.817, 22.527], [8.898, 0.331, 18.779], [1.482, 0.327, 24.115], [6.172, 0.385, 18.807], [3.976, 9.12, 20.87], [3.406, 4.304, 18.535], [4.61, 0.805, 14.171], [10.328, 9.321, 19.123], [0.334, 2.075, 24.538], [5.257, 3.822, 22.723], [5.108, 5.674, 18.913], [2.64, 3.936, 20.354], [4.152, 5.575, 23.006], [0.008, 3.822, 22.725], [5.596, 5.58, 24.528], [2.582, 0.42, 15.839], [6.605, 2.077, 20.735], [2.741, 7.327, 22.524], [5.256, 0.329, 22.723], [4.14, 2.076, 23.015], [8.638, 3.595, 18.879], [2.643, 0.21, 20.381], [3.986, 5.548, 20.816], [5.598, 9.074, 24.529], [5.113, 8.382, 14.245], [5.267, 7.327, 22.712], [9.291, 7.49, 18.878], [6.735, 0.328, 24.107], [6.651, 8.938, 20.366], [4.152, 9.077, 23.007], [2.73, 9.306, 16.905], [2.778, 2.078, 24.496], [2.669, 7.336, 20.47], [7.979, 3.816, 22.519], [7.461, 3.83, 20.456], [0.345, 5.578, 24.532], [0.935, 0.648, 19.457], [2.786, 9.078, 24.48], [3.41, 2.064, 20.741], [0.008, 0.329, 22.724], [2.727, 0.339, 22.529], [5.609, 7.28, 16.082], [3.804, 7.402, 18.844], [1.483, 3.822, 24.114], [8.028, 2.077, 24.487], [1.446, 5.783, 20.372], [0.019, 7.326, 22.715], [0.881, 3.43, 19.654], [7.992, 7.327, 22.514], [7.585, 0.379, 20.422], [7.924, 7.355, 20.399], [0.861, 9.008, 17.465], [0.344, 9.072, 24.531], [1.348, 6.056, 17.509], [9.138, 9.137, 20.895], [6.416, 2.167, 17.466], [3.839, 1.726, 12.072], [6.602, 5.784, 20.34], [3.525, 4.267, 16.685], [10.334, 2.79, 17.125], [1.436, 4.049, 13.293], [8.822, 7.075, 15.382], [10.096, 2.727, 12.616], [8.192, 3.795, 13.533], [6.033, 3.833, 18.815], [6.094, 9.988, 14.881], [9.258, 5.289, 16.831], [7.986, 3.216, 15.736], [7.28, 8.56, 15.729], [2.376, 4.96, 15.391], [9.123, 5.811, 13.15], [0.047, 1.409, 10.29], [10.328, 5.41, 18.899], [6.486, 0.838, 16.081], [2.989, 7.483, 15.981], [1.387, 8.845, 20.344], [1.667, 5.654, 11.966], [2.609, 2.365, 14.058]]}, "run_times": ["melt and quench of 2 cells with the learned potential PET-MAD, 64 runs (167 atoms): 2,063 to 5,001 s each on 4 vCPUs (AMD EPYC, Intel Xeon).", "r²SCAN relaxation, 128 runs (167 atoms): 434 to 13,799 s each on 16 vCPUs (AMD EPYC, Intel Xeon).", "HSE06 single point, 4 runs (167 atoms): 563 to 1,136 s each on 16 vCPUs (AMD EPYC, Intel Xeon)."]}